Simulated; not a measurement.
{"material": "amorphous Ta₆₄Al₁₉Hf₁₇ oxide", "family": "amorphous high-κ oxides", "design": {"base": "Ta", "second": "Al", "second_percent": 19, "third": "Hf", "third_percent": 17, "fourth": null, "fourth_percent": 0, "nitrogen": 0}, "nominal_atomic_percent": {"Al": 5.89, "Hf": 5.27, "O": 68.99, "Ta": 19.84}, "method": "One cell of this glass, which learned potentials quenched from the melt and DFT then relaxed. One cell's values scatter about the glass's. Springs kept the hot anions from pairing. So fast a quench leaves more disorder than a real glass has, and the composition may really crystallise or unmix. VASP then calculated the cells in r²SCAN+rVV10 at one k-point, without spin. A cell counts as relaxed if no force is over 0.15 eV/Å. A learned potential proposes how the ions follow a strain or a field, and directions in which it slides are pinned. That can leave one cell's modulus a fifth too high. The moduli are Voigt's averages, an upper bound. Neighbours are counted within 1.32 times the cation's usual distance to its three nearest anions, and their means are over the cations. The mean bond length averages each kind of bond's median. The formation energy is from the elements' crystals and molecules, whose runs had their own cutoff and k-meshes, with no correction. The electrons' responses are plain r²SCAN's. The spectrum is of independent electrons on a finer mesh, with the empty bands raised by HSE06's shift. Tauc's line is fitted where α is 30,000 to 200,000 per cm, and no gap is given where it ends well below the cells' lowest transitions. The index is at 633 nm, from ε∞ in a finite field, with that spectrum's dispersion.", "check_against_measurements": {"summary": "Against measurements on dense films and bulk glasses of oxides and oxynitrides, this method's mean error, and its root-mean-square error in a change, were: density 1% low and 5% (45 cases); Young's modulus 18% low and 21% (29 cases); index 1% high and 3% (34 cases); dielectric constant κ 3% low and 37% (76 cases); Tauc gap 13% low and 23% (31 cases, and 1 with no value). Over amorphous materials of all sorts, they were 1% high and 2% for 50 bond lengths, and 1% high and 13% for 53 coordination numbers. No formation energy or thermal conductivity was compared.", "properties": {"density": {"bar": "met", "least_change_taken_as_resolved": "12%"}, "Young's modulus": {"bar": "missed, with an error in a change of 21% (23% among films), against a bar of 11% and 64% for predicting no change", "least_change_taken_as_resolved": "26%"}, "refractive index": {"bar": "missed, with an error in a change of 4.1% among films, against a bar of 3.5% and 19% for predicting no change", "least_change_taken_as_resolved": "7%"}, "dielectric constant κ": {"bar": "missed, with an error in a change of 37% (45% among films), against a bar of 15% and 90% for predicting no change", "least_change_taken_as_resolved": "57%"}, "Tauc gap": {"bar": "missed, with an error in a change of 23%, against a bar of 9% and 39% for predicting no change", "least_change_taken_as_resolved": "26%"}, "mean bond length": {"bar": "missed, with an error in a change of 2.7% among films, against a bar of 2% and 22% for predicting no change", "least_change_taken_as_resolved": "4%"}, "mean coordination number": {"bar": "missed, with an error in a change of 13% (15% among films), against a bar of 10% and 69% for predicting no change", "least_change_taken_as_resolved": "17%"}}}, "atoms_in_the_cell": {"Al": 6, "Hf": 5, "O": 69, "Ta": 20}, "density_g_per_cm3": 7.203, "youngs_modulus_gpa": 113.816, "mean_coordination": 5.516, "mean_bond_length_angstrom": 1.953, "formation_energy_ev_per_atom": -3.148, "static_dielectric_constant": 16.525, "refractive_index": 2.035, "tauc_gap_ev": 4.843, "bulk_modulus_gpa": 92.39, "shear_modulus_gpa": 43.955, "electronic_dielectric_constant": 3.991, "hse06_gap_between_levels_at_gamma_ev": 4.877, "failures": [], "structure_from_the_learned_potential": {"cubic_cell_side_angstrom": 11.057, "positions_angstrom": {"Al": [[7.081, 8.735, 2.954], [4.864, 2.721, 9.09], [2.075, 3.161, 9.741], [10.718, 7.893, 3.174], [1.042, 0.215, 6.51], [8.135, 6.997, 7.934]], "Hf": [[9.36, 9.826, 8.091], [6.45, 0.273, 6.767], [9.449, 10.341, 4.75], [7.68, 2.123, 8.954], [3.32, 7.59, 10.107]], "O": [[7.533, 6.618, 10.961], [9.394, 7.854, 7.037], [1.573, 1.864, 6.683], [2.097, 5.273, 2.583], [1.402, 8.221, 6.695], [3.325, 3.132, 8.409], [8.533, 9.838, 11.038], [5.437, 7.663, 10.114], [7.407, 2.326, 6.719], [0.952, 7.1, 4.255], [9.142, 5.685, 8.563], [0.803, 3.816, 8.662], [7.88, 4.752, 2.137], [5.886, 6.062, 5.427], [10.561, 10.394, 6.522], [2.6, 9.403, 10.194], [9.883, 3.159, 6.215], [0.337, 10.224, 0.336], [9.707, 0.923, 1.686], [3.984, 3.058, 2.526], [5.713, 1.466, 8.279], [4.52, 2.054, 10.689], [7.766, 8.524, 8.784], [2.619, 9.213, 2.848], [0.054, 9.732, 2.991], [10.375, 8.382, 9.446], [6.501, 6.353, 7.921], [2.164, 10.353, 5.383], [6.0, 1.25, 2.186], [10.29, 6.098, 2.829], [7.269, 1.569, 10.811], [2.635, 4.041, 0.109], [4.78, 10.239, 6.808], [3.581, 0.624, 3.607], [3.952, 7.788, 5.7], [6.17, 0.794, 4.872], [3.545, 5.106, 6.611], [1.294, 1.18, 2.319], [5.947, 10.38, 10.17], [9.012, 1.498, 4.196], [3.758, 7.987, 8.107], [4.15, 2.509, 5.488], [5.026, 5.451, 2.879], [10.766, 3.597, 3.118], [4.367, 10.518, 1.127], [9.319, 3.16, 8.773], [10.681, 11.021, 9.001], [0.328, 6.184, 7.874], [10.808, 5.419, 5.699], [6.3, 3.823, 9.249], [10.053, 5.726, 0.092], [8.233, 4.82, 4.946], [4.304, 5.785, 9.01], [3.786, 7.434, 1.057], [7.565, 7.033, 3.055], [6.443, 3.346, 4.098], [1.769, 4.003, 4.976], [8.37, 9.917, 3.044], [2.013, 10.511, 7.889], [8.006, 10.143, 6.079], [8.008, 0.249, 8.309], [0.283, 0.67, 4.546], [1.558, 6.686, 10.299], [9.916, 8.328, 4.715], [5.132, 5.024, 0.368], [6.403, 8.783, 1.315], [5.446, 8.897, 3.582], [9.71, 8.099, 1.634], [1.793, 1.458, 10.115]], "Ta": [[4.696, 6.478, 6.937], [9.834, 10.056, 1.295], [3.216, 9.217, 6.706], [0.706, 5.156, 3.853], [5.104, 1.843, 3.757], [10.351, 4.308, 7.685], [11.014, 7.296, 6.098], [10.878, 6.664, 9.677], [3.634, 4.6, 1.635], [5.968, 5.658, 9.933], [4.333, 8.926, 2.066], [6.893, 8.845, 10.498], [1.318, 10.782, 9.765], [1.92, 10.825, 3.504], [2.785, 3.251, 6.4], [6.634, 5.391, 3.81], [5.646, 0.823, 0.376], [10.694, 1.758, 3.03], [8.779, 6.178, 1.453], [8.245, 2.973, 5.212]]}}, "structure_relaxed_by_dft": {"cubic_cell_side_angstrom": 11.002, "positions_angstrom": {"Al": [[7.046, 8.717, 2.929], [4.861, 2.686, 9.11], [2.067, 3.184, 9.689], [10.678, 7.863, 3.137], [1.032, 0.185, 6.501], [8.08, 6.947, 7.845]], "Hf": [[9.297, 9.757, 8.035], [6.444, 0.339, 6.767], [9.407, 10.314, 4.715], [7.683, 2.113, 9.004], [3.299, 7.505, 10.043]], "O": [[7.529, 6.617, 10.866], [9.321, 7.817, 6.966], [1.511, 1.838, 6.667], [2.102, 5.298, 2.579], [1.409, 8.19, 6.686], [3.343, 3.102, 8.396], [8.499, 9.795, 10.926], [5.401, 7.595, 10.088], [7.337, 2.423, 6.861], [0.956, 7.078, 4.235], [9.064, 5.612, 8.458], [0.86, 3.789, 8.51], [7.814, 4.737, 2.11], [5.89, 6.124, 5.41], [10.519, 10.288, 6.471], [2.575, 9.311, 10.145], [9.733, 3.082, 6.168], [0.351, 10.188, 0.337], [9.685, 0.948, 1.65], [3.993, 3.099, 2.569], [5.685, 1.393, 8.346], [4.506, 2.067, 10.724], [7.672, 8.476, 8.676], [2.577, 9.126, 2.841], [0.052, 9.696, 2.963], [10.279, 8.295, 9.395], [6.46, 6.281, 7.883], [2.138, 10.302, 5.35], [5.95, 1.17, 2.238], [10.239, 6.084, 2.808], [7.258, 1.505, 10.848], [2.625, 4.071, 0.112], [4.778, 10.251, 6.633], [3.606, 0.581, 3.616], [3.89, 7.732, 5.649], [6.407, 1.119, 4.907], [3.527, 5.063, 6.559], [1.32, 1.218, 2.338], [5.873, 10.304, 10.106], [8.976, 1.495, 4.168], [3.822, 7.991, 8.068], [4.112, 2.417, 5.523], [4.998, 5.529, 2.862], [10.731, 3.632, 3.01], [4.302, 10.407, 1.126], [9.35, 3.112, 8.82], [10.665, 10.93, 8.922], [0.307, 6.125, 7.775], [10.698, 5.386, 5.614], [6.302, 3.775, 9.248], [9.998, 5.606, 0.065], [8.145, 4.713, 4.924], [4.277, 5.742, 8.963], [3.724, 7.301, 1.058], [7.565, 7.032, 3.036], [6.306, 3.431, 4.044], [1.748, 3.951, 4.965], [8.335, 9.899, 2.986], [2.057, 10.468, 7.853], [7.969, 10.123, 6.057], [7.985, 0.26, 8.289], [0.269, 0.659, 4.51], [1.533, 6.606, 10.188], [9.85, 8.291, 4.662], [5.148, 4.987, 0.374], [6.356, 8.739, 1.302], [5.42, 8.864, 3.582], [9.686, 8.06, 1.583], [1.793, 1.485, 10.077]], "Ta": [[4.655, 6.447, 6.911], [9.775, 10.025, 1.274], [3.226, 9.187, 6.657], [0.707, 5.122, 3.849], [5.029, 1.871, 3.74], [10.268, 4.212, 7.588], [10.965, 7.268, 6.05], [10.793, 6.57, 9.583], [3.639, 4.66, 1.633], [5.982, 5.629, 9.879], [4.293, 8.817, 2.072], [6.862, 8.792, 10.425], [1.344, 10.741, 9.723], [1.892, 10.764, 3.479], [2.75, 3.207, 6.423], [6.617, 5.431, 3.802], [5.607, 0.779, 0.408], [10.629, 1.796, 3.015], [8.775, 6.133, 1.437], [7.984, 2.851, 5.178]]}}, "run_times": ["melt and quench on the learned potential PET-MAD-S 1.6 (with VASP's single points, to correct its pressure), 6 runs (100 to 103 atoms): 7,349 to 7,965 s each on 4 vCPUs (AMD EPYC).", "r²SCAN+rVV10 relaxation in VASP, 6 runs (100 to 103 atoms): 754 to 2,781 s each on 16 vCPUs (AMD EPYC).", "r²SCAN response to a field in VASP, 4 runs (100 to 103 atoms): 1,223 to 2,346 s each on 16 vCPUs (AMD EPYC, Intel Xeon).", "r²SCAN+rVV10 force constants in VASP, 4 runs (100 to 103 atoms): 585 to 1,251 s each on 16 vCPUs (AMD EPYC, Intel Xeon).", "r²SCAN+rVV10 elastic constants in VASP, 6 runs (100 to 103 atoms): 920 to 1,562 s each on 16 vCPUs (AMD EPYC, Intel Xeon).", "HSE06 levels in VASP, 4 runs (100 to 103 atoms): 149 to 267 s each on 16 vCPUs (AMD EPYC, Intel Xeon).", "r²SCAN optical spectrum in VASP, 4 runs (100 to 103 atoms): 781 to 1,202 s each on 16 vCPUs (AMD EPYC)."]}